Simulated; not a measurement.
{"formula": "Ti0.367Zr0.633S3", "space_group": "P2_1/m", "property": "random alloy", "of": {"alloy": "Ti1-xZrxS3", "x": 0.633}, "method": {"name": "r²SCAN+rVV10 on a special quasirandom cell of 120 atoms, at 0 K and without the entropy of mixing; the gap is HSE06's without spin–orbit coupling, self-consistent on one k-point, plus what a dense mesh adds in the end members, and with degenerate band edges averaged", "program": "The DFT code, and icet 4.0 for the arrangement", "known_error": "In our tests on 150 semiconductors to which it gave 1 to 4 eV, HSE06 missed the measured gap by 0.3 eV on average, and was up to about 1 eV too narrow in ionic ones; in 15 alloys, mostly of tetrahedral semiconductors, its bowing was 0.2 eV off on average."}, "notes": ["A point with no name holds a band edge of an end member, and in the alloy may lie on a valley's slope.", "The distances are means over each shared site's 8 nearest atoms.", "The formation energy is relative to ω-Ti (lower in r²SCAN+rVV10 than its usual form), ω-Zr (lower in r²SCAN+rVV10 than its usual form) and orthorhombic S₈.", "Coordinates of k are in the reciprocal axes of the conventional cell."], "caution": "Some of these results are doubtful; see the notes after them.", "structure": {"cell": {"a": 5.095, "b": 3.556, "c": 8.969, "beta": 97.39}, "sites": [[{"Ti": 0.367, "Zr": 0.633}, "2e", 0.2155, 0.25, 0.3467], ["S", "2e", 0.0275, 0.25, 0.8252], ["S", "2e", 0.6246, 0.25, 0.8282], ["S", "2e", 0.7378, 0.25, 0.4474]], "relaxed_in": "r²SCAN+rVV10", "starting_structure": "one between the relaxed TiS3 and ZrS3, both begun in the structure of TiS3, which is a measured one from the Crystallography Open Database"}, "values": {"band_gap_eV": 1.64, "band_gap_with_spin_orbit_eV": 1.63, "gap_type": null, "valence_top_at": "Γ", "conduction_bottom_at": "zone-boundary point k = (0, 0, 0.5)", "least_direct_gap_eV": 1.66, "gaps_to_the_conduction_edge_at_other_points_eV": {"near k = (0.22, 0, −0.02)": 1.92, "zone-boundary point k = (0.5, 0, −0.5)": 2.03, "zone-boundary point k = (0.5, 0, 0)": 2.04}, "bowing_at_this_x_eV": 0.18, "end_members_gaps_in_this_structure_eV": {"TiS3": 1.08, "ZrS3": 1.98}, "mixing_energy_meV_per_atom": 8.4, "interaction_parameter_eV_per_shared_site": 0.144, "formation_energy_eV_per_atom": -1.329, "density_g_per_cm3": 3.53, "volume_Å3_per_atom": 20.14, "volume_above_vegards_law_percent": 0.5, "mean_nearest_neighbour_distances_Å": {"Ti–S": 2.54, "Zr–S": 2.63}}, "ground_state": {"method": "r²SCAN+rVV10", "program": "dft", "energy_above_hull_meV_per_atom": 8}, "notes_on_the_results": {"notes": ["The direct and indirect gaps are too close to tell which is the smaller.", "The structure is the supercell's average, in TiS3's symmetry, and the atoms lie up to 0.18 Å from its sites. A learned potential took the relaxation's first steps, and DFT finished it."]}, "run_times": {"this_property": ["r²SCAN+rVV10 single point, 7 runs (8 atoms): from 7 s (80 k-points, light settings) to 20 s (288 k-points) on 4 vCPUs, summing to 84 s.", "r²SCAN+rVV10 relaxation, 2 runs (8 atoms, 8 steps): 15 s (60 k-points) and 19 s (126 k-points) on 4 vCPUs.", "r²SCAN+rVV10 relaxation, 3 runs: from 6 s (8 atoms, 288 k-points, 4 steps) to 1.9 min (120 atoms, 2×2×2 k-mesh, 6 steps) on 16 vCPUs (AMD EPYC), summing to 2.1 min.", "r²SCAN+rVV10 single point with band energies, 7 runs (8 atoms): from 6 s (150 k-points, bands at 22 k-points) to 16 s (150 k-points, bands at 244 k-points) on 4 vCPUs, summing to 64 s.", "r²SCAN+rVV10 single point with band energies, 2 runs: 6 s (8 atoms, 60 k-points, bands at 125 k-points) and 44 s (120 atoms, 1 k-point, bands at 5 k-points) on 16 vCPUs (AMD EPYC).", "The learned potential PET-MAD, first guess at the structure, which DFT may not use (8 atoms): 9 s on 4 vCPUs (AMD EPYC).", "The learned potential PET-MAD, relaxations of the shaken end members, with the choice of their supercell (120 atoms): 80 s on 4 vCPUs (AMD EPYC).", "HSE06 single point with band energies, 4 runs (8 atoms, bands at 5 k-points): from 17 s (120 k-points) to 22 s (15 k-points) on 16 vCPUs (AMD EPYC), summing to 80 s.", "icet and the learned potential PET-MAD, search for a special quasirandom structure, and its relaxation to start DFT from (120 atoms): 2.0 min on 4 vCPUs (AMD EPYC).", "r²SCAN+rVV10+SOC single point with band energies, 2 runs (8 atoms, 15 k-points, bands at 5 k-points): 12 s each on 4 vCPUs (AMD EPYC).", "HSE06 single point with unfolded bands (120 atoms, 1 k-point, bands at 5 k-points): 36 min on 32 vCPUs (AMD EPYC).", "Together these used 21 vCPU-hours.", "Its runs, timed or not, include those on its pure end members."]}}